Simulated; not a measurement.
{"formula": "Th3PuN6", "space_group": "P-1", "property": "orbital make-up of the electronic states", "method": {"name": "r²SCAN, with Löwdin's projections of the states", "program": "our DFT code", "known_error": "In our tests on 61 crystals, our DFT code and VASP agreed within 0.05 eV on a centre and 1 point on a share nine times in ten, but another choice of orbitals often changes a share by 10 to 60% of itself, and typically moves a centre by 0.1 eV, or by 0.3 for an early metal's d and 0.7 for a metal's p."}, "notes": ["Our DFT code projects the states on free atoms' orbitals, made orthogonal by Löwdin's method, and our own script averages over energy, so counts and shares are approximate.", "A shell's centre is the mean energy of the middle 80% of its filled states, over all its element's atoms, and its marks are the means around their 10% and 90% points. Its count includes its share of the bonds, so a formally empty shell has one too.", "What a shell has below the lowest energy that is counted, as in the 2s bands of N, O and F, is left out, so its count can be short.", "Energies are from the valence-band top, and states are counted down to −12 eV. A shell may have gaps between its marks, so its centre is a mean and needn't be a level. Weight in a distant band can pull a mark far out, and the centre too.", "In reality the 5f states of Pu are much changed by spin–orbit coupling and by correlation, which are left out, so their figures are only a rough guide.", "The shares of the highest filled and the lowest empty state are means over any states that are degenerate with them. Those within 0.3 eV can differ, since a flatter band nearby can outweigh that state.", "In reality the 5f states of Th and Pu are much changed by spin–orbit coupling and by correlation, which are left out, so their figures are only a rough guide.", "The rest of the states lies in shells that aren't named, such as most elements' outer s, or in no orbital, as between the atoms. Most metals' empty p shells aren't projected on, so their neighbours' counts and shares take in part of that weight.", "The d shells of Th and Pu are wide enough to take in part of the neighbours' states, so their weight in the filled states can be too high.", "The f shell of Th is empty in the free atom, so its count is mixed in from other states, and its weight in the filled states depends much on the projection.", "r²SCAN puts the empty f levels of Th too low, so their share of the lowest empty states can be too high.", "These states are calculated without spin–orbit coupling, which would split Th 5f and Th 6d.", "The remaining notes are on the crystal's structure and ground state.", "A partly filled 5f shell has several states in r²SCAN, and a calculation can end in one that is up to 0.1 eV per atom above the lowest, with another gap and another ranking of the magnetic orders. An order of the 5f electrons can distort a crystal far more here than it really does: in our tests it strained a cubic one by 3.5%.", "r²SCAN puts the filled 5f levels of plutonium too high and the empty ones too low, so the real gap may be much wider than r²SCAN's.", "With spin–orbit coupling a gap in r²SCAN is usually too narrow, so it needn't be nearer the real one than the gap without.", "r²SCAN can choose the wrong magnetic order, or give one to a crystal that really has none."], "caution": "The crystal's structure or ground state is in some doubt; see the notes after the results.", "structure": {"cell": {"a": 6.928, "b": 7.005, "c": 7.053, "alpha": 91.99, "beta": 91.51, "gamma": 92.37}, "sites": [["Th", "2i", 0.0562, 0.7552, 0.5634], ["Th", "2i", 0.2481, 0.4415, 0.946], ["Th", "2i", 0.438, 0.9417, 0.2501], ["Pu", "1a", 0, 0, 0], ["Pu", "1h", 0.5, 0.5, 0.5], ["N", "2i", 0.0328, 0.6971, 0.8998], ["N", "2i", 0.0919, 0.9646, 0.302], ["N", "2i", 0.2136, 0.4436, 0.5753], ["N", "2i", 0.2899, 0.0874, 0.9667], ["N", "2i", 0.4143, 0.802, 0.5574], ["N", "2i", 0.4419, 0.5895, 0.1943]], "relaxed_in": "r²SCAN", "starting_structure": "a calculated one from the Alexandria database"}, "values": {"filled_shells": {"Th 6d": {"electrons_per_atom": 1.7, "centre_eV": -2.66, "lower_mark_eV": -6.4, "upper_mark_eV": -1.2}, "Th 5f": {"electrons_per_atom": 0.6, "centre_eV": -1.75, "lower_mark_eV": -4.7, "upper_mark_eV": -0.6}, "Pu 6d": {"electrons_per_atom": 1.8, "centre_eV": -3.04, "lower_mark_eV": -5.7, "upper_mark_eV": -1.8}, "Pu 5f": {"electrons_per_atom": 4.9, "centre_eV": -1.46, "lower_mark_eV": -2.8, "upper_mark_eV": -0.3}, "N 2p": {"electrons_per_atom": 3.8, "centre_eV": -2.15, "lower_mark_eV": -3.6, "upper_mark_eV": -0.8}}, "shares_within_0.3_eV_of_the_valence_band_top_percent": {"Pu 5f": 56, "N 2p": 30, "Th 5f": 5, "Th 6d": 5, "the rest": 3}, "shares_within_0.3_eV_of_the_conduction_band_bottom_percent": {"Pu 5f": 73, "N 2p": 14, "Th 6d": 5, "Th 5f": 5, "the rest": 2}, "shares_of_the_highest_filled_state_percent": {"Pu 5f": 49, "N 2p": 36, "Th 5f": 7, "Th 6d": 4, "the rest": 4}, "shares_of_the_lowest_empty_state_percent": {"Pu 5f": 69, "N 2p": 19, "Th 5f": 5, "Th 6d": 4, "the rest": 3}}, "ground_state": {"method": "r²SCAN", "program": "our DFT code", "energy_above_hull_meV_per_atom": 11, "magnetic_order": "antiferromagnetic", "kind_of_order_is_decided_in_this_method": false}, "notes_on_the_results": {"notes": ["The remaining notes are on the crystal's structure and ground state.", "The crystal's relaxation began in space group R-3 with 20 atoms in the primitive cell, and didn't keep that symmetry.", "The ground state's moments on plutonium are the spins alone, without the orbital moments that spin–orbit coupling brings. The real moments on plutonium, and their order, may be quite different, or they may vanish.", "The magnetic order is undecided, since the lowest states are too close to rank with confidence.", "The ground state's band edges weren't searched for again with spin–orbit coupling, so its gap with that may be too wide."]}, "run_times": {"this_property": ["Our DFT code, r²SCAN single point with density of states (40 atoms, 36 k-points, 288-point k-mesh for the density of states, spin-polarised): 15 min on 16 vCPUs (Intel Xeon)."]}}